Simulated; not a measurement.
{"formula": "NaErGeO4", "space_group": "Pnma", "property": "effective masses", "method": {"name": "r²SCAN without spin–orbit coupling or phonons, as the bare bands' conductivity masses, averaged over each edge's carriers at 300 K", "program": "Our DFT code and BoltzTraP2 26.3.1"}, "notes": ["A carrier's mass is the harmonic mean over directions.", "The distance to the next band is the least at one k-point, among the states within 0.1 eV of the edge.", "Real 4f levels, which are left out, can lie within the gap, and then take the place of a band edge.", "Values are capped at 50 mₑ. A heavier mass is only rough, and the interpolation's noise can make it far too light.", "Coordinates of k are in the reciprocal axes of the conventional cell.", "The remaining notes are on the crystal's structure and ground state.", "Er is calculated as trivalent, with its 4f electrons held in the core, so their moment and levels are left out. Its PAW file is pslibrary's, regenerated with an added f projector that was set by agreement with VASP.", "The gap in r²SCAN is usually too narrow, but the 4f levels that are left out, above all Pr's and Tb's, can really lie inside a wide gap, and make the real one narrower still."], "caution": "Some of these results are doubtful; see the notes after them.", "structure": {"cell": {"a": 11.321, "b": 6.376, "c": 5.243}, "sites": [["Na", "4a", 0, 0, 0], ["Er", "4c", 0.2231, 0.25, 0.4955], ["Ge", "4c", 0.4026, 0.25, 0.0544], ["O", "4c", 0.0463, 0.25, 0.3261], ["O", "4c", 0.3893, 0.25, 0.7263], ["O", "8d", 0.1744, 0.5409, 0.709]], "relaxed_in": "r²SCAN", "starting_structure": "a calculated one from the Materials Project"}, "values": {"electron_mass_mₑ": 0.44, "electron_masses_by_direction_mₑ": {"along a": 0.42, "along c": 0.45, "along b": 0.46}, "electron_density_of_states_mass_mₑ": 0.43, "effective_density_of_conduction_states_at_300_K_per_cm3": 7.2e+18, "conduction_bottom_at": "Γ", "distance_to_the_next_conduction_band_eV": 1.21, "hole_mass_mₑ": 3.4, "hole_masses_by_direction_mₑ": {"along b": 1.5, "along c": 5.0, "along a": "over 50"}, "hole_density_of_states_mass_mₑ": 6.8, "effective_density_of_valence_states_at_300_K_per_cm3": 4.4e+20, "valence_top_at": "zone-boundary point k = (0.5, 0, 0.5)", "distance_to_the_next_valence_band_eV": 0.0}, "ground_state": {"method": "r²SCAN", "program": "our DFT code", "energy_above_hull_meV_per_atom": 0, "magnetic_order_without_4f_moments": "none"}, "notes_on_the_results": {"notes": ["Holes, whose edge lies at the zone-boundary point k = (0.5, 0, 0.5): 1.46 mₑ along b, 4.99 along c and 110 along a, with a harmonic mean of 3.36. Their density-of-states mass, with all bands and valleys, is 6.77 mₑ. Two bands meet at the edge."], "on_the_method": {"known_error": "We have no test on bands as narrow as its holes', whose masses depend strongly on the functional, and whose real carriers often hop as small polarons."}}, "run_times": {"this_property": ["Our DFT code, r²SCAN single point with band energies, 6 runs (28 atoms, 24 k-points): from 9 s (bands at 29 k-points) to 36 s (bands at 320 k-points) on 16 vCPUs (AMD EPYC), summing to 2.3 min.", "BoltzTraP2, band interpolation and Boltzmann transport (28 atoms, 9 bands, 426 irreducible k-points): 10 s on 4 vCPUs (Intel Xeon).", "Together these used 38 vCPU-minutes."]}}